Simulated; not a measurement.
{"formula": "Pb2VO2(SeO3)2Cl", "space_group": "P2_1", "property": "relaxed structure and ground state", "method": {"name": "rev-vdW-DF2", "program": "VASP 6.6.1", "in_general": "The crystal is relaxed with density functional theory in VASP, a plane-wave PAW code, using rev-vdW-DF2, a nonlocal van der Waals functional, with spin. DFT starts from a learned potential's guess (PET-MAD or PET-OMat) where that lies near the starting structure, and from the starting structure too where the guess goes far. A few collinear magnetic orders are tried wherever a moment survives, and the relaxation keeps the starting symmetry unless such an order lowers it. All this is at 0 K, for perfectly ordered crystals, without zero-point energy, spin–orbit coupling or a Hubbard U. VASP gives the energies, forces and stresses, and our own optimiser moves the atoms and the cell, with the stress corrected for the finite cutoff.", "caveats": ["Spin–orbit coupling, which is left out, may narrow or close this gap. In our tests on 186 insulators with lead, pooled over methods from PBE and r²SCAN to hybrids and G₀W₀, it took 0.3 eV off the gap in the median, and up to 1.4."]}, "values": {"volume_Å3_per_atom": 15.78, "density_g_per_cm3": 5.91, "formation_energy_eV_per_atom": -1.45, "band_gap_eV": 1.4, "least_direct_gap_eV": 1.46, "magnetic_order": "none"}, "structure": {"cell": {"a": 8.354, "b": 5.32, "c": 10.687, "beta": 111.49}, "sites": [["Pb", "2a", 0.1777, 0, 0.1861], ["Pb", "2a", 0.295, 0.463, 0.5081], ["V", "2a", 0.3509, 0.4877, 0.9428], ["Se", "2a", 0.1289, 0.9748, 0.8054], ["Se", "2a", 0.4937, 0.4579, 0.273], ["Cl", "2a", 0.121, 0.9499, 0.4516], ["O", "2a", 0.086, 0.4206, 0.2585], ["O", "2a", 0.1303, 0.2513, 0.8917], ["O", "2a", 0.1857, 0.7518, 0.9415], ["O", "2a", 0.3256, 0.3841, 0.1252], ["O", "2a", 0.3325, 0.5342, 0.786], ["O", "2a", 0.4227, 0.7232, 0.3299], ["O", "2a", 0.4423, 0.2374, 0.3738], ["O", "2a", 0.4709, 0.1642, 0.9636]], "relaxed_in": "rev-vdW-DF2", "starting_structure": "a measured one from the Crystallography Open Database", "before_relaxation": {"space_group": "P2_1", "cell": {"a": 8.333, "b": 5.317, "c": 10.71, "beta": 111.7}, "sites": [["Pb", "2a", 0.1767, 0, 0.1829], ["Pb", "2a", 0.2927, 0.458, 0.5025], ["V", "2a", 0.3467, 0.4774, 0.9432], ["Se", "2a", 0.125, 0.9668, 0.808], ["Se", "2a", 0.4919, 0.4532, 0.2748], ["Cl", "2a", 0.1195, 0.9442, 0.4466], ["O", "2a", 0.0885, 0.4186, 0.2591], ["O", "2a", 0.1312, 0.2324, 0.8981], ["O", "2a", 0.174, 0.7419, 0.9349], ["O", "2a", 0.3269, 0.3834, 0.1282], ["O", "2a", 0.3293, 0.5123, 0.7878], ["O", "2a", 0.424, 0.7131, 0.3324], ["O", "2a", 0.4433, 0.233, 0.3738], ["O", "2a", 0.4784, 0.1561, 0.9692]]}}, "measured": ["Measured at an unlisted temperature: a = 8.333 Å, b = 5.317 Å, c = 10.710 Å and β = 111.70° (Cao et al., Inorganic Chemistry, 2014; COD 4340646). The relaxed volume is 0.2% larger. In the measured cell, the relaxed fractional coordinates put every atom within 0.10 Å of its measured place."], "notes_on_the_results": {"notes": ["Relaxed Pb₂VO₂(SeO₃)₂Cl: space group P2_1, 28 atoms in the primitive cell, 15.78 Å³ per atom, 5.91 g/cm³", "Neighbours: Pb1 has 6 O at 2.53 to 2.95 Å and 1 Cl at 3.05 Å [1 more O at 3.14 Å]. Pb2 has 6 O at 2.51 to 2.89 Å and 2 Cl at 2.92 and 3.05 Å [1 more Cl at 3.66 Å]. V has 6 O (2 at 1.64 to 1.73 and 4 at 1.96 to 2.13 Å, the nearest two 104° apart) [VO₆ octahedron, uneven bonds, angles 73 to 104°]. Se1 and Se2 have 3 O at 1.70 to 1.80 Å [SeO₃ trigonal pyramid]. Cl has 3 Pb (1 at 2.92 and 2 at 3.05 Å). O1 has 1 Se at 1.70 Å and 2 Pb at 2.57 and 2.61 Å. O2 and O3 have 1 Se at 1.73 to 1.80 Å, 1 V at 1.97 to 2.13 Å (Se–O–V 117 to 118°) and 1 Pb at 2.74 to 2.95 Å. O4 has 1 Se at 1.73 Å, 1 V at 2.11 Å (Se–O–V 117°) and 1 Pb at 2.59 Å. O5 has 1 V at 1.64 Å and 1 Pb at 2.89 Å (V–O–Pb 164°). O6 and O7 have 1 Se at 1.73 to 1.75 Å and 3 Pb at 2.51 to 2.86 Å. O8 has 2 V at 1.73 and 1.96 Å (147° apart). The shortest V–V distance is 3.54 Å.", "DFT ends in this structure both from the starting structure and from a learned potential's guess.", "Formation energy: −1.450 eV per atom, from fcc Pb (space group Fm-3m), bcc V (space group Im-3m), trigonal Se (space group P3_121), Cl₂ molecules and O₂ molecules.", "Magnetism: no moments survive from a start with parallel spins.", "Band gap (rev-vdW-DF2): 1.40 eV, indirect, from a point near k = (0, 0.39, 0.5) to Γ. The least direct gap is 1.46 eV, at the zone-boundary point k = (0, 0, 0.5). Spin–orbit coupling, which is left out, may narrow or close this gap. In our tests on 186 insulators with lead, pooled over methods from PBE and r²SCAN to hybrids and G₀W₀, it took 0.3 eV off the gap in the median, and up to 1.4. Here k is in the reciprocal axes of the conventional cell."]}, "run_times": {"this_calculation": ["The learned potential PET-OMat, first guess at the structure, which DFT may not use (28 atoms): 10 s on 4 vCPUs (Intel Xeon).", "VASP, rev-vdW-DF2 single point, 2 runs (28 atoms, 12 k-points, spin-polarised, light settings): 1.9 to 2.8 min each on 32 vCPUs.", "The learned potential PET-OMat, finite-difference Hessian to precondition DFT's relaxation, 3 runs (28 atoms): 13 to 16 s each on 4 vCPUs (AMD EPYC), summing to 45 s.", "VASP, rev-vdW-DF2 relaxation, 3 runs (28 atoms): from 8.2 min (50 k-points, 3 steps) to 8.8 min (12 k-points, 6 steps) on 32 vCPUs (Intel Xeon), summing to 25 min.", "VASP, rev-vdW-DF2 single point with band energies (28 atoms, 24 k-points, bands at 78 k-points): 11 min on 32 vCPUs (AMD EPYC).", "Together these used 22 vCPU-hours."]}}